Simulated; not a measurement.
{"material": "amorphous Si₅₁Al₄₉ oxynitride with 12% N", "nominal_atomic_percent": {"Al": 18.45, "N": 7.48, "O": 54.86, "Si": 19.2}, "how_its_cells_were_made": "The learned potential PET-MAD-S 1.6 cooled 6 melts of about 100 atoms (starting temperature 3800 to 4300 K) at 84 to 95 K/ps, with its pressure corrected to DFT's, to 45% of their starting temperature, and then to 300 K in a few ps. VASP, in r²SCAN+rVV10 without spin, then relaxed each glass's atoms and volume at 0 K. Springs kept the hot anions from pairing. So fast a quench leaves more disorder than a real glass has, and the composition may really crystallise or unmix.", "cells": 6, "density": {"method": "The volume that VASP's r²SCAN+rVV10 gave after the learned potential's quench.", "known_error": "It was 4% from the measured density (root mean square) in 45 oxide glasses and dense films.", "g_per_cm3": 2.72}, "thermal_conductivity": {"method": "Calculated by the harmonic theory of Allen and Feldman, in r²SCAN+rVV10 without spin, by our plane-wave PAW DFT code. That relaxed each cell's atoms again at its volume, to 0.003 eV/Å, and found its force constants by perturbation theory, at 500 eV and Γ. They were interpolated to 4×4×4 wavevectors, with the long-ranged forces of the Born charges. A mode's diffusivity sums its couplings to the others by the heat flux, and we gave that sum's delta function a Gaussian's standard deviation of 1.5 to 1.6 meV, which is four spacings of the lower half of the modes. The modes have Bose–Einstein statistics, and the structure is frozen at every temperature. Anharmonicity, the long free paths of sound waves, any electrons' heat and a film's interfaces are left out.", "known_error": "It usually reads low, and it failed its check on films. For about 55 bulk oxide glasses at room temperature, it gave a median 0.8 of the measured value, and 0.65 to 1.1 for eight in ten. About a quarter of those were measured as diffusivities, which we multiplied by our own heat capacities. For 19 oxide and nitride films the median was 0.8 too, but that range was 0.5 to 1.6, and it predicted the changes between one laboratory's films no better than assuming none. In–Zn and In–Ga–Zn oxides read 0.45 to 0.75, and no oxide of Hf or Zr could be checked. Other temperatures are nearly unchecked, and the cold values can be much lower still, as Si₃N₄'s was at 100 K.", "numerical_tests": "In tests on three to fourteen oxide cells each, other k-points, a higher cutoff or HSE06 moved the value at 300 K by under 2%. Twice the atoms moved Al₂O₃'s by 2%, and SiO₂'s by −1 ± 8%. VASP's force constants, with our own sum, agreed within 3% in two cells.", "cautions": ["Some of these results are doubtful; see the notes after them."], "at_300_k_w_per_m_k": 1.1, "its_standard_error_over_the_cells": 0.04, "by_cell_at_300_k_w_per_m_k": {"1": 1.16, "2": 1.09, "3": 1.26, "4": 1.06, "5": 1.04, "6": 0.973}, "thermal_diffusivity_at_300_k_mm2_per_s": 0.533, "by_temperature_w_per_m_k": {"100 K": 0.467, "150 K": 0.702, "200 K": 0.874, "250 K": 1.0, "300 K": 1.1, "400 K": 1.22, "500 K": 1.3, "600 K": 1.35}, "notes_on_the_results": {"cautions": ["In cell 5, halving or doubling the Gaussian changes the value at 100 K by 10%."]}}, "minimum_thermal_conductivity": {"method": "Cahill and Pohl's formula, for comparison, with the speeds of sound from Voigt's averages of VASP's r²SCAN+rVV10 elastic constants. For those a learned potential proposed how the ions follow a strain.", "known_error": "For about 75 oxides and nitrides, the value at 300 K was a median 1.0 times the measured one, and 0.7 to 1.6 for eight in ten. Such cells' Young's moduli average about a fifth under the measured ones, so the speeds are probably a tenth low.", "longitudinal_and_transverse_speeds_km_per_s": [7.17, 4.08], "at_300_k_w_per_m_k": 1.3, "at_high_temperature_w_per_m_k": 1.6}, "thermodynamics": {"method": "Our harmonic sums over the same r²SCAN+rVV10 modes of our DFT code, at constant volume.", "known_error": "They weren't checked against measurements. They leave out anharmonicity, expansion, the glass transition and the configurational entropy.", "heat_capacity_j_per_g_k": {"100 K": 0.238, "150 K": 0.4, "200 K": 0.54, "250 K": 0.658, "300 K": 0.755, "400 K": 0.897, "500 K": 0.989, "600 K": 1.05}, "vibrational_entropy_at_300_k_j_per_k_and_mole_of_atoms": 13.3, "zero_point_energy_mev_per_atom": 99.1}, "vibrations": {"method": "Our sums over the same harmonic r²SCAN+rVV10 modes and Allen–Feldman diffusivities of our DFT code, with the cells pooled. A participation ratio is 1 where all atoms share a mode's energy equally.", "known_error": "They weren't checked against measurements. In four cells of various glasses, VASP's wavenumbers agreed within about 5 cm⁻¹ (root mean square). So small a cell describes the lowest band poorly, and overstates a localised mode's participation ratio.", "columns": ["per cent of the modes", "their mean diffusivity in mm²/s", "per cent of the conductivity at 300 K", "their mean participation ratio at Γ", "per cent of the infrared intensity at Γ, by the Born charges of every cell"], "by_wavenumber_per_cm": {"0 to 100": [3.5, 1.066, 11.3, 0.43, 0.2], "100 to 200": [11.2, 0.732, 24.1, 0.49, 1.0], "200 to 300": [13.4, 0.622, 22.7, 0.48, 2.9], "300 to 400": [13.7, 0.526, 17.7, 0.49, 6.1], "400 to 500": [11.3, 0.409, 9.9, 0.46, 9.6], "500 to 600": [8.8, 0.377, 5.9, 0.38, 7.9], "600 to 700": [7.9, 0.311, 3.6, 0.35, 8.7], "700 to 800": [8.1, 0.237, 2.2, 0.28, 12.0], "800 to 900": [6.0, 0.182, 1.0, 0.18, 12.2], "900 to 1000": [4.5, 0.148, 0.5, 0.12, 12.4], "1000 to 1100": [6.5, 0.193, 0.6, 0.14, 16.6], "1100 to 1200": [4.2, 0.277, 0.5, 0.12, 8.8], "1200 to 1300": [0.9, 0.141, 0.0, 0.04, 1.7]}}, "dielectric_response": {"method": "Perturbation theory in r²SCAN+rVV10 by our DFT code, on a shifted 2×2×2 mesh, with the ions' part from the harmonic modes at Γ. One soft mode can dominate that part in a cell, so these are medians over every cell.", "known_error": "These weren't themselves checked against measurements. In 356 oxide cells both constants were a median 2% above those of a method in VASP, whose static constant erred by about 25% against measured oxides. That one was 1.6 to 1.8 times too high for five of nine films with much La or Zr, and only 0.4 to 0.6 of the four highest measured constants, those of Nb₂O₅, SrTa₂O₆, LaLuO₃ and a bismuth borate.", "electronic_dielectric_constant": 2.63, "static_dielectric_constant": 6.23, "mean_born_charges_e": {"Al": 2.73, "N": -2.03, "O": -1.75, "Si": 3.17}}, "run_times": ["r²SCAN+rVV10 relaxation, perturbation theory with a field and Allen–Feldman sums in our DFT code, 6 runs (98 to 101 atoms): 346 to 460 s each on 16 vCPUs (AMD EPYC, Intel Xeon)."]}